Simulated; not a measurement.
{"formula": "Ti3Ni5P4", "space_group": "Pm", "property": "band gap", "method": {"name": "HSE06, without phonons or spin–orbit coupling", "program": "dft", "known_error": "In our tests HSE06 closed several narrow gaps, of up to 0.3 eV, and an optical one of 0.75 eV. A zero can also be false where the real crystal has a lower symmetry."}, "values": {"band_gap_eV": 0.0}, "structure": {"cell": {"a": 5.93, "b": 3.555, "c": 6.832, "beta": 90.46}, "sites": [["Ti", "1a", 0, 0, 0], ["Ti", "1a", 0.4967, 0, 0.8492], ["Ti", "1b", 0.5506, 0.5, 0.4936], ["Ni", "1a", 0.3872, 0, 0.2373], ["Ni", "1a", 0.8833, 0, 0.6057], ["Ni", "1b", 0.0561, 0.5, 0.3321], ["Ni", "1b", 0.1683, 0.5, 0.7309], ["Ni", "1b", 0.6703, 0.5, 0.1151], ["P", "1a", 0.2544, 0, 0.5429], ["P", "1a", 0.7742, 0, 0.2959], ["P", "1b", 0.2888, 0.5, 0.0545], ["P", "1b", 0.7911, 0.5, 0.801]], "relaxed_in": "r²SCAN", "starting_structure": "a guess, made by putting other elements into another crystal's structure, and relaxing or resizing it with learned potentials"}, "ground_state": {"method": "r²SCAN", "program": "dft", "energy_above_hull_meV_per_atom": 9, "band_gap_eV": 0.0, "magnetic_order": "none"}, "run_times": {"this_property": ["HSE06 single point with band energies (12 atoms, 96 k-points, bands at 13 k-points): 64 s on 16 vCPUs (Intel Xeon)."]}}